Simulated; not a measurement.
{"formula": "PuBr4", "space_group": "C2/m", "property": "effective masses", "method": {"name": "r²SCAN+rVV10 without spin–orbit coupling or phonons, as the bare bands' conductivity masses, averaged over each edge's carriers at 300 K", "program": "The DFT code and BoltzTraP2 26.3.1", "known_error": "We have no test on magnets or on bands as narrow as its electrons', whose masses depend strongly on the functional, and whose real carriers often hop as small polarons."}, "notes": ["The layers lie in the ab plane.", "A carrier's mass is the harmonic mean over directions.", "The distance to the next band is the least at one k-point, among the states within 0.1 eV of the edge.", "A density-of-states mass is that of one band with both spins which would hold as many carriers.", "The moments are held in their order, which a real crystal may have lost at 300 K. Another order, even of nearly the same energy, can halve or double a heavy mass.", "In reality an actinide's 5f bands are much changed by spin–orbit coupling and by correlation, which are left out, so the figures for any edge that is made of them are only a rough guide.", "Coordinates of k are in the reciprocal axes of the conventional cell.", "The remaining notes are on the crystal's structure and ground state.", "A partly filled 5f shell has several states in r²SCAN, and a calculation can end in one that is up to 0.1 eV per atom above the lowest, with another gap and another ranking of the magnetic orders.", "r²SCAN puts the filled 5f levels of plutonium too high and the empty ones too low, so the real gap may be much wider than r²SCAN's, as it was by 1.5 to 2 eV in our tests of three dioxides.", "With spin–orbit coupling a gap in r²SCAN+rVV10 is usually too narrow, so it needn't be nearer the real one than the gap without.", "r²SCAN+rVV10 can choose the wrong magnetic order, or give one to a crystal that really has none."], "caution": "Some of these results are doubtful; see the notes after them.", "structure": {"cell": {"a": 11.152, "b": 8.826, "c": 6.796, "beta": 99.53}, "sites": [["Pu", "4i", 0.2027, 0, 0.4556], ["Br", "4i", 0.0602, 0, 0.7585], ["Br", "4i", 0.341, 0, 0.1748], ["Br", "8j", 0.135, 0.3009, 0.3068]], "relaxed_in": "r²SCAN+rVV10", "starting_structure": "a calculated one, made by putting other elements into a structure from the Materials Project or the Crystallography Open Database and relaxing it with the learned potential PET-OMat"}, "values": {"electron_mass_mₑ": 22, "electron_masses_by_direction_mₑ": {"along b": 12, "at 18° from a": 36, "at 18° from the normal to the ab plane": 37}, "electron_mass_within_layers_mₑ": 18, "electron_density_of_states_mass_mₑ": 10, "effective_density_of_conduction_states_at_300_K_per_cm3": 7.9e+20, "conduction_bottom_at": "Γ", "distance_to_the_next_conduction_band_of_its_spin_eV": 0.0, "distance_to_the_conduction_bottom_of_the_other_spin_eV": 1.27, "hole_mass_mₑ": 1.4, "hole_masses_by_direction_mₑ": {"at 3° from a": 0.68, "along b": 2.6, "at 3° from the normal to the ab plane": 4.0}, "hole_mass_within_layers_mₑ": 1.1, "hole_density_of_states_mass_mₑ": 1.1, "effective_density_of_valence_states_at_300_K_per_cm3": 2.9e+19, "valence_top_at": "Γ", "distance_to_the_next_valence_band_of_its_spin_eV": 0.04, "distance_to_the_valence_top_of_the_other_spin_eV": 0.26}, "ground_state": {"method": "r²SCAN+rVV10", "program": "dft", "energy_above_hull_meV_per_atom": 28, "magnetic_order": "ferromagnetic", "kind_of_order_is_decided_in_this_method": false}, "notes_on_the_results": {"notes": ["HSE06 puts the valence top at zone-boundary point k = (0, 0, 0.5), so the holes' masses may differ from these.", "The gap of these bands, 0.61 eV, is well under HSE06's, 1.37, so their edges may be other states than the real ones, or have other shapes.", "The remaining notes are on the crystal's structure and ground state.", "The crystal lies 28 meV per atom above another structure of this formula, one built by analogy with a form of ThBr₄, in space group C2/c.", "The ground state's moments on plutonium are the spins alone, without the orbital moments that spin–orbit coupling brings. The real moments on plutonium, and their order, may be quite different, or they may vanish.", "The magnetic order is undecided, since the lowest states are too close to rank with confidence.", "The gap depends on the order: in r²SCAN+rVV10 and on the same k-points, another state, with opposed spins and no net moment, has a gap that is 0.22 eV wider."]}, "run_times": {"this_property": ["r²SCAN+rVV10 single point with band energies, 6 runs (10 atoms, 144 k-points, spin-polarised): from 29 s (bands at 1 k-point) to 2.4 min (bands at 320 k-points) on 16 vCPUs, summing to 10 min.", "BoltzTraP2, band interpolation and Boltzmann transport (10 atoms, 14 bands, 521 irreducible k-points): 9 s on 4 vCPUs (AMD EPYC).", "Together these used 2.7 vCPU-hours."]}}